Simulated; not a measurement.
{"property": "migration barrier of a dopant or an impurity", "host": "InGaAs2", "host_structure": "ordered zinc-blende", "guest": "Ar", "defect": "interstitial Ar", "charge": 0, "unpaired_electrons": 0, "choice_of_charge": "Only this charge was tried. It needn't be the stable one at a given Fermi level.", "definition": "The highest point of the lowest path that was found on which the guest can travel without end in at least one direction, counted from the defect's lowest form (a form is a relaxed local minimum), at a fixed charge and spin. As for diffusion in equilibrium, the path needn't pass through that form, though a guest that starts there has to get out of it first. The guest may take a host atom's site while that atom stays beside it (within 3.3 Å for the lowest form, unless the path has a lower one, and about 4.7 Å on the way, or 0.3 Å more in the larger cell). It leaves out the energy to form the defect, and any trapping at others.", "method": "Plane-wave PAW DFT in our DFT code, on the host's r²SCAN lattice, with the supercell fixed and all atoms free. Forms were relaxed from many starts and joined by climbing-image elastic bands, in r²SCAN at 420 eV, in 64 sites with 2×2×2 k-points. The search then went on from its low forms and hops in 144 sites with one mean-value k-point. In all it took 104 relaxations and 54 bands in r²SCAN. r²SCAN's barrier is from single points on the deciding structures, at 520 eV with 2×2×2 k-points. HSE06's adds to each of those the change from r²SCAN to HSE06 in the 64-site cell, where both relaxed the forms and the bands. HSE06 had no search of its own. The barrier has no spin polarisation. Single points at 420 eV, with the searches' k-points, then tested the lowest form and the highest saddle against r²SCAN's triplet and, if that lay under 2.5 eV above, against a start with opposite spins. Warnings about magnetism can come from those. There is no zero-point, thermal, spin–orbit or added dispersion term.", "known_errors": "Against measured barriers of interstitials, r²SCAN missed 13 in covalent semiconductors, mostly silicon, by 0.11 eV on average (at worst 0.75 too low); 5 of H, Li and He in TiO₂, SnO₂ and In₂O₃ by 0.42 eV on average (at worst 1.15 too low); and 10 loosely measured ones, most in nitrides, by 0.43 eV on average (at worst 1.15 too low). HSE06 did about as well. None was of a halogen or in HfO₂, ZrO₂ or Al₂O₃, and a measured barrier can include trapping or be along a harder direction. The search can miss a lower form or path. A second one, with other random starts and twice the effort, moved 3 of 97 barriers by over 0.1 eV. VASP, on the same structures, came within 0.02 eV of 18 r²SCAN barriers of closed-shell defects in hosts with a gap, on average, and 0.11 at worst.", "doubts": ["Some of these results are doubtful; see the notes after them."], "migration_barrier_eV": {"r2SCAN": 0.83, "HSE06": 0.87}, "r2SCAN_barrier_is_for_travel": "within the (0 0 1) plane", "directions": {"about": "These are r²SCAN's as relaxed, and those by extent count from form A. Directions and planes are in the conventional cell, and stand for their equivalents, which together may span more dimensions than one path does. All but the lowest had a lighter search, and so are upper bounds.", "r2SCAN_barriers_by_extent_of_travel_eV": {"within the (0 0 1) plane": 0.84, "in all three dimensions": 0.99}}, "path": {"about": "Structures and energies here are r²SCAN's as relaxed, before the final single points, and energies count from form A. A letter stands for all of a form's copies by symmetry, and a hop may be taken either way. Up to five of the lowest forms are listed, with those on the path. Other atoms than those named may lie well off their sites.", "forms": {"A": {"r2SCAN_energy_eV": 0.0, "is": "Ar between the sites. Nearest to the guest are 2 Ga at 2.74 to 2.75 Å, 2 In at 2.76 Å and 6 As at 3.01 to 3.06 Å."}, "B": {"r2SCAN_energy_eV": 0.06, "is": "Ar between the sites. Nearest to the guest are 4 As at 2.82 Å, 2 Ga at 3.02 Å and 4 In at 3.03 Å."}, "C": {"r2SCAN_energy_eV": 0.46, "is": "Ar between the sites, with a displaced As atom 3.0 Å from it. Nearest to the guest are 1 Ga at 2.50 Å and 1 As at 3.01 Å."}, "D": {"r2SCAN_energy_eV": 0.88, "is": "Ar between the sites. Nearest to the guest are 4 As at 2.73 Å, 4 Ga at 3.01 Å and 2 In at 3.04 Å."}, "E": {"r2SCAN_energy_eV": 1.04, "is": "Ar between the sites. Nearest to the guest are 1 In at 2.67 Å, 1 Ga at 2.84 Å, 4 As at 3.00 to 3.33 Å and 1 In at 3.28 Å."}}, "hops": [{"hop": 1, "between": ["A", "C"], "largest_moves": "Ar by 2.2 Å, As by 1.7 Å and Ga by 1.0 Å", "r2SCAN_energies_along_it_eV": [0.0, 0.22, 0.6, 0.68, 0.84, 0.58, 0.49, 0.47, 0.46], "is_the_highest": true}], "a_sequence_of_hops_that_repeats": [1, 1], "at_the_highest_saddle": "Nearest to the guest are 1 Ga at 2.63 Å, 2 In at 2.85 to 3.01 Å, 4 As at 3.00 to 3.23 Å and 1 Ga at 3.13 Å."}, "r2SCAN_as_relaxed_by_sites_in_the_supercell_eV": {"64": 0.88, "144": 0.84, "64, for the larger cell's form and saddle": 0.88}, "structures": {"about": "The cells are the host's r²SCAN ones. The atoms are those within 4.5 Å of the guest, in Å from it, as r²SCAN relaxed them. The saddle needn't lie beside the lowest form.", "space_group": "P-4m2 (115)", "conventional_cell_ang": [[4.153, 0.0, 0.0], [0.0, 4.153, 0.0], [0.0, 0.0, 5.924]], "supercell_ang": [[12.458, 0.0, 11.847], [0.0, 12.458, 11.847], [0.0, -12.458, 11.847]], "lowest_form": ["Ar 0.00 0.00 0.00", "Ga 0.00 2.20 1.65", "Ga 0.00 -2.20 1.65", "In -2.29 0.00 -1.54", "In 2.29 0.00 -1.53", "As 0.00 0.00 3.01", "As 2.16 2.12 0.18", "As -2.16 2.12 0.18", "As 2.16 -2.12 0.18", "As -2.16 -2.12 0.18", "As 0.00 0.00 -3.06"], "highest_saddle": ["Ar 0.00 0.00 0.00", "Ga -1.06 1.42 1.93", "In 2.10 -0.77 -1.76", "As 2.62 1.41 -0.43", "In -2.44 -0.70 -1.61", "As -2.70 1.42 0.07", "As -0.41 -0.74 2.98", "Ga -0.30 -2.77 1.43", "As -0.23 -0.71 -3.14", "As 1.83 -2.74 0.03", "As -2.37 -2.75 0.05", "In 1.85 3.51 -1.58", "In -2.37 3.49 -1.53"]}, "notes_on_the_results": {"doubts": ["In r²SCAN, at the highest saddle, a mostly filled level lies 0.19 eV above the host's conduction edge, so with that method's gap the defect may not hold this charge there."]}, "warnings_in_any_run_including_those_set_aside": {"cutoff_below_recommended": "The cutoff of 420 eV is below the recommended 510 eV.", "neb_end_point": "The last end point has a residual force of 0.431 eV/Å, so the barrier from this end point is underestimated.", "lost_moment": "An atom or the cell lost its initial magnetic moment."}, "run_times": ["a first look at one charge, with several r²SCAN relaxations side by side, in our DFT code (65 atoms): 742 s on 16 vCPUs (AMD EPYC).", "a stretch of the search, which is many r²SCAN relaxations and elastic bands, in our DFT code, 6 runs (65 to 145 atoms): 1,456 to 6,513 s each on 16 vCPUs (AMD EPYC).", "r²SCAN single point, in our DFT code, 2 runs (65 atoms): 67 to 70 s each on 16 vCPUs (AMD EPYC).", "r²SCAN single point, at the higher cutoff and on the finer mesh, in our DFT code, 6 runs (145 atoms): 241 to 381 s each on 16 vCPUs (AMD EPYC, Intel Xeon).", "relaxations in r²SCAN and then in HSE06, in our DFT code, 2 runs (65 atoms): 457 to 465 s each on 16 vCPUs (AMD EPYC).", "elastic bands in r²SCAN and then in HSE06, with their ends' relaxations, in our DFT code, 4 runs (65 atoms): 1,460 to 2,985 s each on 16 vCPUs (AMD EPYC).", "elastic bands in r²SCAN and then in HSE06, with their ends' relaxations, in our DFT code, 2 runs (65 atoms): 1,415 to 1,425 s each on 32 vCPUs (AMD EPYC).", "HSE06 single point, in our DFT code (65 atoms): 434 s on 16 vCPUs (AMD EPYC).", "r²SCAN single points that test a closed shell against spin-polarised states, in our DFT code (145 atoms): 608 s on 16 vCPUs (AMD EPYC).", "r²SCAN and HSE06 single points that test a closed shell against spin-polarised states, in our DFT code, 2 runs (65 atoms): 2,518 to 2,804 s each on 16 vCPUs (AMD EPYC)."]}